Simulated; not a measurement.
{"formula": "PoS2", "space_group": "C2/m", "property": "relaxed structure and formation energy", "method": {"name": "r²SCAN+rVV10", "program": "dft", "known_error": "On layered crystals in our tests, it missed measured formation enthalpies by 0.08 eV per atom and volumes by 1.9% on average."}, "notes": ["A learned potential took the relaxation's first steps, and DFT finished it. No distortion of lower symmetry was looked for, except any that an order of spins or orbitals brings, so the crystal may be unstable against one.", "The values with spin–orbit coupling rest on a further run, with no atom moved. All the others leave it out.", "The hull is built from a list of measured and predicted phases of these elements, in the same method. Most of those were relaxed by a learned potential and then loosely by DFT, which in a few left the potential's cell as it was.", "Without spin–orbit coupling, which lowers free atoms of Tl, Pb, Bi and Po, the cohesive energy is too high.", "The density takes Po's mass number as 209.", "Nearly all the compounds of Po from which the hull is built are copies of like elements' compounds, so a missing competing phase is likelier than usual.", "Polonium has no stable isotope, so this crystal is radioactive.", "Without spin–orbit coupling, the gap in r²SCAN+rVV10 of a compound of Pb, Bi or Po can be far wider than the real one, as it is in PbTe and Bi₂Te₃.", "With spin–orbit coupling a gap in r²SCAN+rVV10 is usually too narrow, so it needn't be nearer the real one than the gap without."], "structure": {"cell": {"a": 8.216, "b": 3.912, "c": 5.029, "beta": 91.37}, "sites": [["Po", "2a", 0, 0, 0], ["S", "4i", 0.4047, 0, 0.358]], "relaxed_in": "r²SCAN+rVV10", "before_relaxation": {"source": "a guess, made by putting other elements into another crystal's structure, with its cell estimated from like compounds, by learned potentials and a fit to DFT's volumes", "space_group": "C2", "cell": {"a": 8.419, "b": 4.144, "c": 4.945, "beta": 90.63}, "sites": [["Po", "2a", 0, 0, 0], ["S", "4c", 0.092, 0.559, 0.3593]]}}, "values": {"formation_energy_eV_per_atom": 0.003, "energy_above_hull_meV_per_atom": 11, "cohesive_energy_eV_per_atom": 2.86, "band_gap_eV": 1.15, "gap_is_direct": false, "least_direct_gap_eV": 1.66, "density_g_per_cm3": 5.61, "volume_Å3_per_atom": 26.93, "magnetic_order": "none", "formation_energy_with_spin_orbit_eV_per_atom": 0.003, "band_gap_with_spin_orbit_eV": 0.83, "least_direct_gap_with_spin_orbit_eV": 0.83, "dimensions_of_bonding": 2, "is_polar": false, "nearest_neighbours_Å": {"S–S": 2.09, "Po–S": 2.78}, "neighbours": {"Po": "4 S at 2.78 Å [PoS₄ square]", "S": "1 S at 2.09 Å and 2 Po at 2.78 Å"}, "shortest_distances_of_other_pairs_Å": {"Po–Po": 3.91}, "lowest_mixture_of_other_formulas": [{"formula": "S", "share_of_atoms": 0.667}, {"formula": "Po", "space_group": "P3_221", "share_of_atoms": 0.333, "formation_energy_eV_per_atom": -0.024, "lies_below_the_elements_reference": true, "structure_is_by_analogy": true}], "energy_above_that_mixture_meV_per_atom": 11}, "notes_on_the_results": {"notes": ["The crystal's relaxation began in space group C2 with 3 atoms in the primitive cell, and ended within 0.03 Å of the higher symmetry of space group C2/m.", "Through its 4 S, Po shares edges with 2 Po.", "The strongest bonds, judged by their lengths, form layers, and the shortest contact between those is S–S at 3.54 Å.", "The formation energy is relative to simple cubic Po and orthorhombic S₈.", "Another structure of this formula, one built by analogy with a form of AsS₂, in space group P2_1, lies 25 meV per atom above the crystal.", "No moments survive from a start with parallel spins.", "The band gap is indirect, from the zone-boundary point k = (1, 0, 0) to a point near k = (0.48, 0, −0.24). The least direct gap lies at a point near k = (0.01, 0, 0.27). Here k is in the reciprocal axes of the conventional cell."]}, "run_times": {"relaxation_and_ground_state": ["The learned potential PET-MAD, first guess at the structure, which DFT may not use (3 atoms): 12 s on 4 vCPUs (Intel Xeon).", "r²SCAN+rVV10 single point, 2 runs (3 atoms): 9 s (72 k-points) and 32 s (120 k-points, spin-polarised) on 4 vCPUs (Intel Xeon).", "r²SCAN+rVV10 relaxation, unconverged (3 atoms, 120 k-points, 31 steps): 5.2 min on 4 vCPUs (Intel Xeon).", "r²SCAN+rVV10 relaxation (3 atoms, 120 k-points, 2 steps): 21 s on 4 vCPUs (Intel Xeon).", "r²SCAN+rVV10 relaxation (3 atoms, 480 k-points, 13 steps): 1.8 min on 16 vCPUs (Intel Xeon).", "r²SCAN+rVV10 single point with band energies, 4 runs (3 atoms, 120 k-points): from 12 s (bands at 55 k-points) to 26 s (bands at 197 k-points) on 4 vCPUs (Intel Xeon), summing to 64 s.", "r²SCAN+rVV10+SOC single point with band energies (3 atoms, 72 k-points, bands at 14 k-points): 16 s on 4 vCPUs (Intel Xeon).", "r²SCAN+rVV10+SOC single point with band energies (3 atoms, 72 k-points, with a search for the band edges over many further k-points): 31 s on 16 vCPUs (Intel Xeon).", "Together these used 67 vCPU-minutes."]}}